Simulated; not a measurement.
{"formula": "MgB4", "space_group": "Pnma", "property": "relaxed structure and ground state", "method": {"name": "r²SCAN+rVV10", "program": "dft", "in_general": "The crystal is relaxed with density functional theory in a plane-wave PAW code, using r²SCAN+rVV10, with spin. That is r²SCAN, a meta-GGA functional, with the nonlocal rVV10 term for dispersion forces. DFT starts from a learned potential's guess (PET-MAD or PET-OMat) where that lies near the starting structure, and from the starting structure too where the guess goes far. A few collinear magnetic orders are tried wherever a moment survives, and the relaxation keeps the starting symmetry unless such an order lowers it. All this is at 0 K, for perfectly ordered crystals, without zero-point energy, spin–orbit coupling or a Hubbard U."}, "structure": {"cell": {"a": 5.472, "b": 4.378, "c": 7.396}, "sites": [["Mg", "4c", 0.044, 0.25, 0.1388], ["B", "4c", 0.0523, 0.25, 0.6478], ["B", "4c", 0.221, 0.25, 0.8477], ["B", "8d", 0.1333, 0.0581, 0.4373]], "relaxed_in": "r²SCAN+rVV10", "starting_structure": "a measured one from the Crystallography Open Database", "before_relaxation": {"space_group": "Pnma", "cell": {"a": 5.464, "b": 4.428, "c": 7.472}, "sites": [["Mg", "4c", 0.051, 0.25, 0.136], ["B", "4c", 0.059, 0.25, 0.646], ["B", "4c", 0.225, 0.25, 0.843], ["B", "8d", 0.13, 0.058, 0.434]]}}, "values": {"volume_Å3_per_atom": 8.86, "density_g_per_cm3": 2.53, "formation_energy_eV_per_atom": -0.173, "cohesive_energy_eV_per_atom": 5.58, "band_gap_eV": 0.44, "least_direct_gap_eV": 0.87, "magnetic_order": "none"}, "measured": ["Measured at an unlisted temperature: a = 5.464 Å, b = 4.428 Å and c = 7.472 Å (Comptes Rendus Hebdomadaires des Seances de l'Academie des Sciences, Serie C, Sciences Chimiques 275, 41, 1972; COD 1511477). The relaxed volume is 2.0% smaller. In the measured cell, the relaxed fractional coordinates put every atom within 0.05 Å of its measured place."], "notes_on_the_results": {"notes": ["Relaxed MgB₄: space group Pnma, 20 atoms in the primitive cell, 8.86 Å³ per atom, 2.53 g/cm³", "Neighbours: Mg has 11 B at 2.36 to 2.75 Å [2 more B at 2.97 Å]. B1 has 6 B at 1.74 to 1.82 Å and 2 Mg at 2.75 Å. B2 has 4 B (2 at 1.70, 1 at 1.74 and 1 at 1.81 Å) and 3 Mg (1 at 2.36 and 2 at 2.63 Å). B3 has 5 B at 1.68 to 1.82 Å and 3 Mg (1 at 2.41, 1 at 2.46 and 1 at 2.68 Å). The shortest Mg–Mg distance is 3.04 Å.", "Formation energy: −0.173 eV per atom, from hcp Mg (space group P6_3/mmc) and α-rhombohedral B (space group R-3m).", "Cohesive energy: 5.58 eV per atom, from free atoms. The elements' own are Mg 1.82, B 6.30.", "Magnetism: no moments survive from a start with parallel spins.", "Band gap (r²SCAN+rVV10): 0.44 eV, indirect, from Γ to a point near k = (0.35, 0, 0.47). The least direct gap is 0.87 eV, at a point near k = (0, 0, 0.16). Here k is in the reciprocal axes of the conventional cell."]}, "run_times": {"this_calculation": ["r²SCAN+rVV10 single point (20 atoms, 48 k-points, spin-polarised): 7 s on 4 vCPUs (AMD EPYC).", "r²SCAN+rVV10 single point (20 atoms, 224 k-points): 8 s on 16 vCPUs (AMD EPYC).", "r²SCAN+rVV10 relaxation (20 atoms, 96 k-points, 8 steps): 8 s on 16 vCPUs (AMD EPYC).", "r²SCAN+rVV10 single point with band energies, 2 runs (20 atoms, 120 k-points): 8 s (bands at 21 k-points) and 9 s (bands at 151 k-points) on 16 vCPUs (Intel Xeon).", "Together these used 9.3 vCPU-minutes."]}}